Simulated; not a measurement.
{"material": "amorphous ZrO₂", "defect": "C in place of Zr", "method": "These results are calculated by density functional theory, in the hybrid HSE06 unless a key names another functional. The film is modelled by 6 periodic cells, with no surface, which were chosen from 12 for a low energy and a wide gap. First the learned potential PET-MAD-S 1.6 quenched them from the melt at about 70 K/ps, with springs to keep hot anions from pairing. r²SCAN then aged each by keeping whichever of over 100 local disturbances lowered it, and r²SCAN+rVV10 relaxed it to zero stress. Plain r²SCAN then relaxed its atoms once more. Each site is a random Zr atom of a cell. The film only relaxes about the defect, and isn't melted or annealed with it, so an impurity that was there during growth may be bonded otherwise. Our plane-wave PAW DFT code relaxed each charge at fixed volume and spin, first in r²SCAN (500 eV) from distorted starts and from the neighbouring charges' structures, and then in HSE06 (450 eV) from the best of those, at Γ. Spin–orbit coupling and zero-point motion are left out. Charged cells have Kumagai and Oba's correction, and vertical levels that of Gake et al., both in our own code, with the film's dielectric constants from perturbation theory in r²SCAN, at Γ in one to three of its cells. A carrier that is trapped away from the defect gets a point charge of its own, even in a neutral cell. With a distant carrier the correction is rough, and can be off by more than the error stated below.", "known_error": "In our tests, mostly on vacancies, H and main-group guests in oxides and nitrides, a site's thermodynamic level in HSE06 moved by 0.05 eV in VASP at the same structures (root mean square), by 0.2 in a cell four times as large, and by 0.2 with 60% more starts, which moved a mean of six sites by 0.1. Most hardly moved, and a few by 1 eV or more. Those starts moved HSE06's vertical levels by 0.4 eV, and formation energies in both HSE06 and r²SCAN by 0.2, apart from two sites in Si₃N₄. Where we compared them, HSE06's gaps of such cells lay from about 1.5 eV under measured ones (SiO₂ and AlN) to about 1 over (Nb₂O₅), so whether a level near an edge is in a real film's gap isn't settled.", "check_against_measurements": "In HSE06, eleven vertical levels in amorphous oxides were 0.9 eV from measured absorption, photoemission and detrapping energies (root mean square), which misses our bar of 0.6, though an absorption also has the attraction that these leave out. The error in a change was 1.2 eV, against 2.1 for predicting none. HSE06's thermodynamic levels in two silicate glasses failed against redox potentials in melts: under 80% of pairs were in order, and changes were worse than predicting none. A melt compensates each charge and these cells don't, and the errors follow the defect's charge, by about 1 eV for each unit.", "definitions": "A level is the Fermi level at which two relaxed charges are equal in energy, whatever barrier lies between them. A vertical level keeps the atoms of its first charge, and has no attraction between electron and hole. Each method's edges are its own highest filled and lowest empty levels of the same cell with nothing added. They can be tail states, and they and the film's own traps can lie on the miscoordinated atoms that a fast quench leaves. U is the level at which a charge gains an electron less that at which it loses one. It is given only at sites where every carrier is on or beside the defect, and the spin on the C changes in both steps with no bond between anions made or broken, so its mean needn't be the difference of the mean levels. A carrier counts as spread if under about half of it lies in a sphere of 15 atoms' volume. So small a cell can't hold a shallow, hydrogen-like state. A state with no unpaired electron is spin-restricted. Each method has its own state of each charge, which is the lowest that it found, except that one with a spread carrier has to be 0.7 eV lower to count, and one with a carrier trapped elsewhere 0.5 eV. Charges that weren't tried can be lower, as the film itself can trap further carriers. A bond is any contact within 0.45 Å of the covalent radii's sum that no third atom bridges at over 80°. But two cations, or two anions, that have two N or O neighbours in common count as bonded only if they share a filled orbital near the gap. Formation energies have the Fermi level at the method's own valence edge, and exchange atoms with graphite and ω-Zr. They leave out what the glass itself gained, where undoing the defect shows a gain. If the C held all the change, its formal valence would be the charge plus 4.", "charges_tried": ["+1", "0", "−1", "−2"], "sites": 6, "levels": [{"charges": "+1/0", "above_valence_edge_in_hse06_ev": {"mean": 1.09, "standard_deviation": 0.26, "sites": 6}, "below_conduction_edge_in_hse06_ev": {"mean": 4.12, "standard_deviation": 0.22, "sites": 6}, "above_valence_edge_by_site_in_hse06_ev": [0.78, 1.48, 1.03, 0.88, 1.3, 1.06], "above_valence_edge_in_r2scan_ev": {"mean": 0.43, "standard_deviation": 0.22, "sites": 6}, "notes_on_hse06": ["At all 6 sites a carrier lies mainly on the film's atoms beyond the defect's first neighbours at charge +1, in a trap that the film has anyway or that the defect made."]}, {"charges": "0/−1", "above_valence_edge_in_hse06_ev": {"mean": 4.72, "standard_deviation": 0.26, "sites": 6}, "below_conduction_edge_in_hse06_ev": {"mean": 0.48, "standard_deviation": 0.19, "sites": 6}, "above_valence_edge_by_site_in_hse06_ev": [4.92, 4.7, 4.68, 4.28, 4.73, 5.05], "above_valence_edge_where_all_carriers_are_on_or_beside_the_defect_in_hse06_ev": {"mean": 4.88, "standard_deviation": 0.19, "sites": 3}, "above_valence_edge_in_r2scan_ev": {"mean": 3.88, "standard_deviation": 0.26, "sites": 6}, "notes_on_hse06": ["At 3 of the 6 sites a carrier lies mainly on the film's atoms beyond the defect's first neighbours at charge −1, in a trap that the film has anyway or that the defect made."]}, {"charges": "−1/−2", "above_valence_edge_in_hse06_ev": {"mean": 3.77, "standard_deviation": 0.26, "sites": 6}, "below_conduction_edge_in_hse06_ev": {"mean": 1.44, "standard_deviation": 0.3, "sites": 6}, "above_valence_edge_by_site_in_hse06_ev": [3.79, 3.9, 3.57, 3.98, 4.03, 3.35], "above_valence_edge_where_all_carriers_are_on_or_beside_the_defect_in_hse06_ev": {"mean": 3.57, "standard_deviation": 0.22, "sites": 3}, "above_valence_edge_in_r2scan_ev": {"mean": 2.8, "standard_deviation": 0.29, "sites": 6}, "notes_on_hse06": ["At 3 of the 6 sites a carrier lies mainly on the film's atoms beyond the defect's first neighbours at charge −1, in a trap that the film has anyway or that the defect made."]}, {"charges": "0/−2", "above_valence_edge_in_hse06_ev": {"mean": 4.25, "standard_deviation": 0.11, "sites": 6}, "below_conduction_edge_in_hse06_ev": {"mean": 0.96, "standard_deviation": 0.09, "sites": 6}, "above_valence_edge_by_site_in_hse06_ev": [4.35, 4.3, 4.12, 4.13, 4.38, 4.2], "above_valence_edge_in_r2scan_ev": {"mean": 3.34, "standard_deviation": 0.13, "sites": 6}}], "vertical_levels": [{"from_charge": "−1", "to_charge": "0", "above_valence_edge_in_hse06_ev": {"mean": 2.97, "standard_deviation": 0.24, "sites": 3}, "below_conduction_edge_in_hse06_ev": {"mean": 2.26, "standard_deviation": 0.3, "sites": 3}, "above_valence_edge_by_site_in_hse06_ev": [2.75, null, 3.22, null, null, 2.93], "notes_on_hse06": ["At 3 of the 6 sites there is no value, as a carrier lay away from the defect, the orbital nearest the gap wasn't the defect's, the changed state wasn't found on it, or a calculation failed. The mean leaves such sites out."]}, {"from_charge": "−1", "to_charge": "−2", "above_valence_edge_in_hse06_ev": {"mean": 5.36, "sites": 1}, "below_conduction_edge_in_hse06_ev": {"mean": -0.22, "sites": 1}, "above_valence_edge_by_site_in_hse06_ev": [null, null, 5.36, null, null, null], "notes_on_hse06": ["At 5 of the 6 sites there is no value, as a carrier lay away from the defect, the orbital nearest the gap wasn't the defect's, the changed state wasn't found on it, or a calculation failed. The mean leaves such sites out.", "At 1 of the 6 sites it lies within the conduction band."]}, {"from_charge": "−2", "to_charge": "−1", "above_valence_edge_in_hse06_ev": {"mean": 1.03, "standard_deviation": 0.24, "sites": 6}, "below_conduction_edge_in_hse06_ev": {"mean": 4.18, "standard_deviation": 0.25, "sites": 6}, "above_valence_edge_by_site_in_hse06_ev": [0.95, 1.02, 0.78, 1.04, 1.48, 0.91]}], "u_by_charge_in_hse06_ev": {"−1": {"mean": -1.31, "standard_deviation": 0.33, "sites": 3}}, "states_in_hse06": [{"charge": "+1", "sites_by_where_its_carriers_lie": {"some trapped elsewhere in the film": 6}, "sites_where_it_is_the_lowest_of_the_charges_tried_somewhere_in_the_gap": 6, "sites_by_unpaired_electrons": {"1": 6}, "sites_by_element_with_most_spin": {"O": 6}, "spin_on_the_added_C_where_the_state_has_unpaired_electrons": {"mean": 0.0, "standard_deviation": 0.0, "sites": 6}, "bonds_of_the_added_C": {"O": {"mean_number": 3.0, "mean_length_angstrom": 1.28}}, "formation_energy_in_r2scan_ev": {"mean": 7.69, "standard_deviation": 0.53, "sites": 6}}, {"charge": "0", "sites_where_it_is_the_lowest_of_the_charges_tried_somewhere_in_the_gap": 6, "sites_by_unpaired_electrons": {"0": 6}, "bonds_of_the_added_C": {"O": {"mean_number": 3.0, "mean_length_angstrom": 1.28}}, "formation_energy_in_r2scan_ev": {"mean": 8.13, "standard_deviation": 0.48, "sites": 6}}, {"charge": "−1", "sites_by_where_its_carriers_lie": {"on or beside the defect": 3, "some trapped elsewhere in the film": 3}, "sites_where_it_is_the_lowest_of_the_charges_tried_somewhere_in_the_gap": 0, "sites_by_unpaired_electrons": {"1": 6}, "sites_by_element_with_most_spin": {"Zr": 4, "C": 2}, "the_guests_spin_and_bonds_are_of": "the 3 of these sites with no carrier elsewhere", "spin_on_the_added_C_where_the_state_has_unpaired_electrons": {"mean": 0.49, "standard_deviation": 0.2, "sites": 3}, "bonds_of_the_added_C": {"O": {"mean_number": 3.0, "mean_length_angstrom": 1.34}, "Zr": {"mean_number": 0.3, "mean_length_angstrom": 2.39}}, "formation_energy_in_r2scan_ev": {"mean": 12.01, "standard_deviation": 0.49, "sites": 6}}, {"charge": "−2", "sites_by_where_its_carriers_lie": {"on or beside the defect": 6}, "sites_where_it_is_the_lowest_of_the_charges_tried_somewhere_in_the_gap": 6, "sites_by_unpaired_electrons": {"0": 6}, "bonds_of_the_added_C": {"O": {"mean_number": 2.0, "mean_length_angstrom": 1.29}, "Zr": {"mean_number": 0.8, "mean_length_angstrom": 2.39}}, "formation_energy_in_r2scan_ev": {"mean": 14.81, "standard_deviation": 0.37, "sites": 6}}], "film": {"cells": 6, "atoms_in_a_cell": {"O": 72, "Zr": 36}, "atoms_of_all_its_cells_by_number_of_bonds_in_r2scan": {"O": {"2": 12, "3": 262, "4": 156, "5": 2}, "Zr": {"5": 6, "6": 79, "7": 109, "8": 21, "9": 1}}, "density_in_r2scan_rvv10_g_per_cm3": 5.51, "static_dielectric_constant_in_r2scan": 21.55, "electronic_dielectric_constant_in_r2scan": 4.72, "gap_in_hse06_ev": 5.21, "gap_in_r2scan_ev": 4.05, "cells_found_to_trap_one_hole_stably_with_nothing_added_in_hse06": "6 of 6", "level_of_that_hole_above_valence_edge_in_hse06_ev": {"mean": 0.97, "standard_deviation": 0.06, "sites": 6}, "cells_found_to_trap_one_electron_stably_with_nothing_added_in_hse06": "6 of 6", "level_of_that_electron_above_valence_edge_in_hse06_ev": {"mean": 4.61, "standard_deviation": 0.12, "sites": 6}}, "run_times": ["a batch of r²SCAN relaxations in our DFT code, 128 runs (108 atoms): 10 to 608 s each on 16 vCPUs (AMD EPYC).", "a batch of HSE06 relaxations in our DFT code, 43 runs (108 atoms): 42 to 1,172 s each on 16 vCPUs (AMD EPYC, Intel Xeon).", "a batch of HSE06 single points in our DFT code, 6 runs (108 atoms): 66 to 179 s each on 16 vCPUs (AMD EPYC)."]}